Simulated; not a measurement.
{"molecule": "GaMeCl", "what": "The cross section and rate for the ionisation of chloro(methyl)gallium by electrons, with its polarisability, in the gas", "formula": "CH3ClGa", "ligands": {"Me": "methyl"}, "about": "Each species is calculated as one molecule in vacuum, in its lowest form found. Molecules are chosen to fill series, and some have never been made.", "series": ["The ions of MMeCl, in the gas", "The ions of GaClX, in the gas", "The ions of GaMeX, in the gas", "The ions of GaMeₙCl, in the gas", "The ions of GaMe₂₋ₙClₙ, in the gas", "The ions of GaMeClₙ, in the gas"], "method": {"structure": "The lowest form found of the neutral, a doublet, from starts that the learned potential OrbMol-v2 proposed. It was relaxed in ωB97X-D3(BJ), in PySCF.", "cross_section": "The binary-encounter-Bethe (BEB) model of Kim and Rudd (Phys. Rev. A 50, 3954), a formula with no fitted constant, on the binding and kinetic energies of Hartree–Fock orbitals from PySCF 2.15.1. Those are in def2-TZVP. The level with the largest share (98%) of the orbital that ωB97X-D3(BJ)'s ion lacks is moved to ωB97M-V's vertical ionisation energy, as is any that lies above that, and the others keep Hartree–Fock's energies, which are often too deep. The rates depend strongly on those levels, so they're rougher than the peak. It's the total over all the ions that a collision gives, but leaves out excitation followed by autoionisation. Orbitals of like energies are listed together. Atoms beyond Ne have that basis uncontracted, and SBKJC core potentials, after Huo and Kim (Chem. Phys. Lett. 319, 576). Ionisation from those cores is left out.", "on_G₀W₀'s_levels": "The same sum, on ωB97X-D3(BJ)'s orbitals in that basis, with their binding energies from PySCF's G₀W₀ (density-fitted, by analytic continuation), and with no level moved. Each estimates a band of the photoelectron spectrum, without spin–orbit coupling, though beyond about 20 eV a real band often breaks up into satellites. Levels that DFT puts deeper than 40 eV only keep DFT's energies, and are marked so. A level's make-up is Löwdin's, in the free atoms' orbitals. Each spin has levels of its own, which only roughly stand for the ion's multiplets.", "dipole_and_polarisability": "ωB97M-V without its VV10 term, in PySCF, with all electrons in x2c-TZVPPall and diffuse functions. The polarisability is the electronic part alone, from the dipole in small static fields."}, "checks_against_measurements": ["On 13 measured peak cross sections of main-group molecules (etchants, CO2 and halides of Si, Ga, Ge and Sn), BEB on Hartree–Fock's levels is off by a mean of 1.54 Å² (20.6%), and it misses the limits that were set beforehand (20% in values, 50% in their differences, and 85% of those with the right sign). Its mean signed error is -9.8%, and its largest is 3.71 Å². Its differences between related molecules are 38% off, and 10 of the 11 that are clearly not zero have the right sign. On those 13, BEB on G₀W₀'s levels is off by 22.7%, and misses the limits too. On 7 more (alcohols, oxides of nitrogen and C2H2), which are too few to judge, the two are off by 12.5% and 20.6%, or 16.1% and 19.5% with a rough value for SiMe4.", "The rates, and the cross sections away from the peak, aren't checked.", "On 240 measured photoelectron bands up to 20 eV, of 50 small closed-shell molecules with no metal (matched in order), G₀W₀ is off by a mean of 0.24 eV (1.6%) and at most 1.0 eV, which passes the limit of 3% that was set beforehand. On 58 measured first bands of closed shells, many with heavy atoms, G₀W₀ is off by a mean of 0.15 eV (1.3%) and at most 0.5 eV, which passes the limit of 3% that was set beforehand. Radicals' aren't checked.", "On 16 measured polarisabilities (of hydrides, halides, three metallocenes and OsO4), ωB97M-V is off by a mean of 0.31 Å³ (3.6%), which passes the limit of 6% that was set beforehand, as do its trends. It had no case like this one, so this counts as unchecked."], "vertical_ionisation_energy_eV": {"ωB97M-V": 8.1, "PBE0-D3(BJ)": 8.11, "r²SCAN-D4": 8.18, "B2GP-PLYP-D3(BJ)": 8.06, "CCSD(T)": 8.09}, "Hartree–Fock_orbitals_[binding_eV,kinetic_eV,electrons]": [[8.6, 25.1, 1, "moved to the ionisation energy"], [11.2, 29.4, 1], [12.0, 26.6, 1], [12.1, 23.0, 3], [12.7, 26.9, 1], [14.6, 24.4, 1], [15.5, 25.7, 4], [15.8, 23.6, 1], [25.3, 36.0, 1], [25.8, 38.4, 1], [28.5, 29.3, 2], [32.5, 348.3, 10], [123.7, 166.7, 6], [179.7, 88.6, 2], [305.5, 435.9, 2]], "BEB_cross_section_Å²": {"10 eV": 0.245, "12 eV": 0.526, "15 eV": 1.65, "20 eV": 3.9, "30 eV": 6.73, "50 eV": 8.93, "70 eV": 9.31, "100 eV": 8.96, "200 eV": 7.08, "500 eV": 4.27, "1000 eV": 2.65}, "its_peak": {"eV": 70, "Å²": 9.31}, "BEB_rate_coefficient_for_Maxwellian_electrons_m³_per_s": {"kT = 2 eV": {"value": 3.6e-16, "with_the_methods'_highest_and_lowest_ionisation_energies": [3.4e-16, 3.6e-16]}, "kT = 3 eV": {"value": 2.4e-15, "with_the_methods'_highest_and_lowest_ionisation_energies": [2.4e-15, 2.5e-15]}, "kT = 5 eV": {"value": 1.4e-14, "with_the_methods'_highest_and_lowest_ionisation_energies": [1.4e-14, 1.4e-14]}, "kT = 10 eV": {"value": 6.9e-14, "with_the_methods'_highest_and_lowest_ionisation_energies": [6.9e-14, 7e-14]}}, "on_G₀W₀'s_levels": {"G₀W₀_levels_[binding_eV,kinetic_eV,electrons,make-up]": [[8.2, 28.1, 1, "32% Ga 4p, 29% Ga 4s"], [11.0, 30.4, 1, "58% Cl 3p, 25% C 2p"], [11.4, 26.0, 2, "78% Cl 3p"], [11.5, 23.7, 2, "94% Cl 3p"], [11.9, 28.8, 1, "55% Cl 3p, 29% C 2p"], [14.1, 26.6, 1, "35% C 2p, 23% Cl 3p"], [14.7, 26.5, 4, "54% C 2p, 32% H 1s"], [14.8, 23.8, 1, "34% Ga 4s, 32% Cl 3p"], [22.6, 47.9, 2, "48% C 2s, 36% H 1s"], [24.3, 117.6, 2, "60% Cl 3s, 28% Ga 3d"], [26.6, 254.2, 2, "72% Ga 3d, 23% Cl 3s"], [26.8, 349.2, 8, "98% Ga 3d"], [105.7, 165.6, 6, "100% Ga 3p", "DFT's"], [156.5, 87.9, 2, "99% Ga 3s", "DFT's"], [279.7, 435.5, 2, "99% C 1s", "DFT's"]], "BEB_cross_section_Å²": {"10 eV": 0.214, "12 eV": 0.615, "15 eV": 1.92, "20 eV": 4.37, "30 eV": 7.41, "50 eV": 9.68, "70 eV": 10.0, "100 eV": 9.64, "200 eV": 7.67, "500 eV": 4.66, "1000 eV": 2.91}, "its_peak": {"eV": 69, "Å²": 10.0}, "BEB_rate_coefficient_for_Maxwellian_electrons_m³_per_s": {"kT = 2 eV": 3.8e-16, "kT = 3 eV": 2.7e-15, "kT = 5 eV": 1.6e-14, "kT = 10 eV": 7.7e-14}, "agreement": "Its first level, at 8.19 eV, is 1% above ωB97M-V's vertical ionisation energy. Its peak is 8% above that on Hartree–Fock's levels, and its rate at kT = 3 eV is 11% above theirs."}, "in_ωB97M-V": {"dipole_moment_D": 2.74, "mean_polarisability_Å³": 9.43}, "atoms_in_ωB97X-D3(BJ)_Å": "Ga 0.000 0.000 0.000; C 1.048 1.697 0.052; H 1.210 2.014 -0.980; H 0.536 2.478 0.611; H 2.013 1.472 0.512; Cl 0.973 -1.621 -1.081", "run_times": ["ωB97X-D3(BJ) relaxations of a neutral species, with its vibrations, and its single points in four functionals and with spin–orbit coupling, and its ions at that structure, its Hartree–Fock orbitals and its dipole in small fields, in PySCF (6 atoms): 279 s on 4 vCPUs (AMD EPYC).", "ωB97X-D3(BJ) single points of a neutral and its cation, with the neutral's Hartree–Fock orbitals and G0W0 levels, in PySCF (6 atoms): 66 s on 4 vCPUs (AMD EPYC)."]}